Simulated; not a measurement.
{"formula": "La2CuMnS5", "space_group": "Cmc2_1", "property": "magnetic ground state among collinear orders", "method": {"name": "r²SCAN", "program": "dft", "known_error": "On metals of V to Ni other than oxides and halides in our tests, it told rightly whether a magnet has a net moment or is an antiferromagnet in 82 of 96, made strong magnets' net moments 14% too large on average, and gave moments to 13 of 22 that have no magnetic order. Its competing phases and elements may have used any of our builds. Put on one zero, their energies agreed within 0.13 meV per atom in nine of ten, but about one magnetic run in fifty ended in another state."}, "notes": ["The moments are spins alone, and a site's is that within a sphere whose radius is about 0.4 of its atom's shortest bond.", "A label such as S1 counts that element's sites, in the structure's order.", "The polarisation is averaged over about 0.1 eV.", "Moments that are too large can reverse the polarisation's sign, as they do in iron.", "In our tests r²SCAN made most magnetic metals' net moments too large, a few by over half. A weak moment can be several times too large, and even a large one may not be real.", "Without a U, r²SCAN can turn an insulating sulfide or selenide with moments into a metal, as r²SCAN did GaV₄S₈ in our tests, though most such metals had no gap in HSE06 either."], "caution": "Some of these results are doubtful; see the notes after them.", "values": {"magnetic_order": "ferromagnetic", "kind_of_order_is_decided_in_this_method": true, "net_moment_μB_per_formula_unit": 4.0, "magnetisation_T": 0.25, "site_moments_μB": {"Cu": -0.16, "Mn": 3.92, "S1": -0.09}, "spin_polarisation_at_fermi_level_percent": 96, "list_of_orders": [{"order": "parallel spins", "energy_meV_per_magnetic_atom": 0}, {"order": "spins opposed in none of the Mn–Mn pairs at 3.94 Å, half at 6.29 Å and none at 8.53 Å", "energy_meV_per_magnetic_atom": 17.4}, {"order": "spins opposed in none of the Mn–Mn pairs at 3.94 Å, all at 6.29 Å and all at 8.53 Å", "energy_meV_per_magnetic_atom": 18.3}, {"order": "spins opposed in none of the Mn–Mn pairs at 3.94 Å, none at 6.29 Å and all at 8.53 Å", "energy_meV_per_magnetic_atom": 20}, {"order": "spins opposed in all of the Mn–Mn pairs at 3.94 Å, half at 6.29 Å and half at 8.53 Å", "energy_meV_per_magnetic_atom": 32}]}, "structure": {"cell": {"a": 3.935, "b": 16.608, "c": 11.478}, "sites": [["La", "4a", 0, 0.1156, 0], ["La", "4a", 0, 0.1289, 0.3886], ["Cu", "4a", 0, 0.4358, 0.2461], ["Mn", "4a", 0, 0.2002, 0.6807], ["S", "4a", 0, 0.0585, 0.648], ["S", "4a", 0, 0.2885, 0.0355], ["S", "4a", 0, 0.3062, 0.3359], ["S", "4a", 0, 0.3495, 0.691], ["S", "4a", 0, 0.4982, 0.9203]], "relaxed_in": "r²SCAN", "starting_structure": "a calculated one from the Alexandria database"}, "ground_state": {"method": "r²SCAN", "program": "dft", "energy_above_hull_meV_per_atom": 43}, "notes_on_the_results": {"notes": ["By their coarse meshes of k-points, the list's energies can be several meV off.", "This is the lowest state found from eight collinear starts. The list's distances and energies, per Mn, are from rougher runs with fewer k-points, on the structure relaxed from parallel spins. With the two compared states relaxed and with the full k-points, the best other state lies 15.0 meV per Mn higher. The list leaves out further states, from +21 up.", "The minority spin has a gap of 0.65 eV, with the Fermi level within 0.05 eV of its lower edge."]}}